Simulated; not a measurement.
{"formula": "Ba3AgIn", "space_group": "Cmcm", "property": "relaxed structure and formation energy", "method": {"name": "r²SCAN+rVV10", "program": "dft", "known_error": "On layered crystals in our tests, it missed measured formation enthalpies by 0.08 eV per atom and volumes by 1.9% on average. Its competing phases and elements may have used any of our builds. Put on one zero, their energies agreed within 0.13 meV per atom in nine of ten, but about one magnetic run in fifty ended in another state."}, "notes": ["A learned potential took the relaxation's first steps, and DFT finished it. No distortion of lower symmetry was looked for, except any that an order of spins or orbitals brings, so the crystal may be unstable against one.", "The hull is built from a list of measured and predicted phases of these elements, in the same method. Most of those were relaxed by a learned potential and then loosely by DFT, which in a few left the potential's cell as it was.", "In our tests the cohesive energies of 22 transition metals missed by 0.4 eV per atom on average, and a compound carries its elements' errors in proportion.", "The states at the Fermi level are averaged over about 0.1 eV.", "A label such as Ba1 counts that element's sites, in the structure's order.", "The formation energy is relative to bcc Ba, fcc Ag and fcc In.", "Our list of phases has no other structure of this formula, so none was compared."], "caution": "Some of these results are doubtful; see the notes after them.", "structure": {"cell": {"a": 5.962, "b": 23.367, "c": 5.941}, "sites": [["Ba", "4c", 0, 0.0785, 0.25], ["Ba", "4c", 0, 0.2494, 0.25], ["Ba", "4c", 0, 0.4184, 0.25], ["Ag", "4c", 0, 0.6634, 0.25], ["In", "4c", 0, 0.8403, 0.25]], "relaxed_in": "r²SCAN+rVV10", "before_relaxation": {"source": "a calculated one from the Alexandria database", "space_group": "Cmcm", "cell": {"a": 6.022, "b": 23.479, "c": 6.017}, "sites": [["Ba", "4c", 0, 0.0757, 0.25], ["Ba", "4c", 0, 0.2491, 0.25], ["Ba", "4c", 0, 0.421, 0.25], ["Ag", "4c", 0, 0.6603, 0.25], ["In", "4c", 0, 0.8426, 0.25]]}}, "values": {"formation_energy_eV_per_atom": -0.31, "energy_above_hull_meV_per_atom": 53, "cohesive_energy_eV_per_atom": 2.81, "band_gap_eV": 0.0, "states_at_fermi_level_per_eV_per_atom": 0.74, "unenhanced_sommerfeld_coefficient_mJ_per_K2_per_mol_of_atoms": 1.75, "density_g_per_cm3": 5.09, "volume_Å3_per_atom": 41.38, "magnetic_order": "antiferromagnetic", "kind_of_order_is_decided_in_this_method": true, "net_moment_μB_per_formula_unit": 0.0, "dimensions_of_bonding": 2, "is_polar": false, "nearest_neighbours_Å": {"Ba–In": 3.5, "Ba–Ag": 3.53}, "neighbours": {"Ba1": "2 In at 3.52 Å, 2 Ag at 3.58 Å and 5 Ba (1 at 3.99 and 4 at 4.21 Å)", "Ba2": "4 Ag at 3.60 Å, 4 In (2 at 3.64 and 2 at 3.66 Å) and 6 Ba (1 at 3.95, 1 at 3.99 and 4 at 4.21 Å)", "Ba3": "2 In at 3.50 Å, 2 Ag at 3.53 Å and 5 Ba (1 at 3.95 and 4 at 4.21 Å)", "Ag": "8 Ba (2 at 3.53, 2 at 3.58 and 4 at 3.60 Å)", "In": "8 Ba at 3.50 to 3.66 Å"}, "lowest_mixture_of_other_formulas": [{"formula": "Ba28In11", "space_group": "Imm2", "share_of_atoms": 0.459, "formation_energy_eV_per_atom": -0.398, "structure_is_by_analogy": true}, {"formula": "BaAg", "space_group": "Pnma", "share_of_atoms": 0.4, "formation_energy_eV_per_atom": -0.242, "structure_is_from": "the Materials Project"}, {"formula": "BaIn", "space_group": "Cmcm", "share_of_atoms": 0.141, "formation_energy_eV_per_atom": -0.594, "structure_is_from": "the Materials Project"}], "energy_above_that_mixture_meV_per_atom": 53}, "notes_on_the_results": {"notes": ["The strongest bonds, judged by their lengths, form layers, and the shortest contact between those is Ba–Ba at 4.72 Å.", "The relaxed crystal is itself among the listed phases, one from Alexandria.", "Only some starts reach its moments, and DFT often gives such a metal moments that the real one lacks, so this one's may not be real."]}, "run_times": {"relaxation_and_ground_state": ["The learned potential PET-MAD, first guess at the structure, which DFT may not use (10 atoms): 14 s on 4 vCPUs (AMD EPYC).", "r²SCAN+rVV10 single point, 7 runs (10 atoms): from 12 s (72 k-points, light settings) to 50 s (72 k-points, spin-polarised, light settings) on 4 vCPUs (AMD EPYC), summing to 3.3 min.", "r²SCAN+rVV10 single point, 6 runs (20 atoms, spin-polarised, light settings): from 32 s (36 k-points) to 86 s (48 k-points) on 16 vCPUs, summing to 5.4 min.", "r²SCAN+rVV10 relaxation, 4 runs: from 15 s (10 atoms, 280 k-points, 3 steps) to 2.0 min (20 atoms, 140 k-points, spin-polarised, 4 steps) on 16 vCPUs (AMD EPYC), summing to 4.1 min.", "r²SCAN+rVV10 single point with band energies (20 atoms, 140 k-points, bands at 66 k-points, spin-polarised): 1.9 min on 16 vCPUs (AMD EPYC).", "Together these used 3.3 vCPU-hours."]}}